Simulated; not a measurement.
{"title": "HF replacing H on (*Si)₃CH, with a second HF as the proton's relay, on 4H-SiC(000-1), with one H on each top C atom", "sort": "exchange of an end group", "process": "chemical etching, by neutral molecules or atoms in a vacuum, with no ions, light or solvent", "equation": "(*Si)₃CH + HF(g) + HF(g) → (*Si)₃CF + HF(g) + H₂(g)", "notation": "A star marks an atom that is bound to the rest of the solid, a dot a dangling bond, and (g) one molecule or atom in the gas.", "surface": "4H-SiC(000-1), with one H on each top C atom.", "molecules": ["HF, hydrogen fluoride"], "series": [{"series": "A molecule breaks one of a surface atom's bonds (the etchant: HF; the surface: 4H-SiC(000-1), with one H on each top C atom; the site: 1; the bond: to H; the atom's end groups: H; the atom's bonds to the solid: 3)", "what_changes": "the proton's relay", "here": "HF"}, {"series": "A molecule breaks one of a surface atom's bonds (the etchant: HF; the proton's relay: HF; the atom's end groups: H; the atom's bonds to the solid: 3; the kind of bond: an end group's)", "what_changes": "the surface and its site", "here": "4H-SiC(000-1), with one H on each top C atom; site 1; (*Si)₃CH; bond to H"}], "method": {"slab": "The slab was cut from the bulk crystal, with 4 bilayers and an H-capped back. The lowest bilayer and its H are held. For this record DFT relaxed all but the 36 held atoms of the slab's 120 (Si₄₈C₄₈H₂₄), in a periodic cell of 10.65 by 10.65 Å at 120° (0.98 nm²) that is 27.5 Å high. The cell's sides and the held atoms' places were set beforehand, with our DFT code, another plane-wave PAW code.", "dft": "Plane-wave PAW DFT in VASP 6.6.1, with a cutoff of 500 eV, the Γ point alone, Gaussian smearing of 0.01 eV and a dipole correction. Each gas is one molecule in a box, at the same cutoff. The PAW datasets are VASP's C_GW_new, F_GW_new, H_GW and Si, whose projectors are applied in real space on slabs. Structures were converged on r²SCAN+rVV10's own forces, to 0.03 eV/Å unless a doubt says otherwise, by our optimiser, in which a learned potential only chooses the next point. Each energy is then a single point from a fresh start, with its total moment held at a whole number. Where a closed shell on a slab had orbitals that polarise easily, or a narrow gap, a start with opposed moments was tried too, and a triplet if that won, if the gap was narrow or, in r²SCAN+rVV10, if one atom had filled and empty levels close together. A molecule with a small gap was tried at other total moments. Other methods began from r²SCAN+rVV10's moments, and on a slab kept an open shell's total. The lowest state is given, and that search can miss a lower one. The values in HSE06-D3(BJ), rev-vdW-DF2 and RPBE are such single points on r²SCAN+rVV10's structures, and not those methods' own minima or saddles. RPBE has no dispersion term, so can put a state that dispersion binds, as it does a large adsorbed molecule, far too high. Short launches in RPBE start each run, seed its spins, and print the charges of r²SCAN+rVV10's orbitals, which they then hold still. Their energies and forces, of which VASP can warn, aren't used. HSE06's exact exchange is on VASP's coarser grid (PRECFOCK = Fast), which by an estimate puts about 1% of such cases off by 0.02 to 0.05 eV, or over 10% of a small value.", "search": "Paths were searched with the potential PET-MAD (PET-MAD-S 1.6, learned from r²SCAN without spin), with D3(BJ) added. From 1 choice of reacting atoms it relaxed 336 poses with the bonds half made, tried to climb from 50 of them to saddles, and drove the bonds from 30 other starts, and found 20 paths, repeats included. 4 of the lowest paths were then tried in DFT. A path, or another reaction altogether, may exist. Beside those counts, a second search from 40 new starts, with another learned potential, offered DFT no further path. The lowest product was also sought by a second search, from new starts.", "zero_point_terms": "They are harmonic, from the vibrations of 9 atoms at and around the reacting bonds, with all the others held. DFT's are from central differences of 0.03 Å, which soften the turning of an X–H, so that a free H₂'s or HF's reads up to about 200i cm⁻¹. "}, "known_errors": ["Where 17 saddles from the same search were set against experiments, mostly for small molecules on silicon and metals, r²SCAN+rVV10's energy from the gas was off by 0.38 eV on average (70% of their mean size), and too low in 16. Against seven measured activation energies of eliminations from silanes, halodisilanes and germanes in the gas, r²SCAN+rVV10 with zero-point terms was off by 0.18 eV on average (8%), and missed our mark on the changes between like reactions (0.28 eV off, or about 100% of their mean size). On those molecules ωB97M-V (7%) and CCSD(T) (5%) met our marks. The highest step of one atom's removal didn't predict the measured activation energies of eight whole etches of Si and SiO₂, and missed our mark. Three of those, all by halogens or their atoms, had a stage for which no path to a stable product was found, and the other five were off by 0.8 eV on average (about 80%). These checks, and any counts of repeated searches, are from calculations in our DFT code, another code. The quickest 26 of 28 steps that were searched afresh in both codes had the same sort of outcome, though in one a search found only a part of the path. Their r²SCAN+rVV10 barriers and other energies differed by a mean 0.018 eV (under 2%), and by at most 0.05 eV but for two reaction energies (0.13 and 0.28 eV), whose searches probably found different products. The other 2 weren't compared.", "In a random 44 steps with a whole barrier, a harder search from another seed moved that by a mean 0.04 eV (3%), and lowered no highest saddle by over 0.05 eV, but in two it found only a barrier 0.3 or 0.5 eV (5 or 48%) higher. Of eight with a partial or stray path, it lowered one by 1.05 eV (75% of those barriers' mean). Of 11 with no barrier, it gave a saddle in one. ", "Energies are electronic ones, extrapolated to no smearing, with no zero-point, thermal or entropy terms and no spin–orbit coupling. They hold for this slab and coverage, and the slab's size wasn't varied for this case."], "reacting_bonds": {"mechanism_searched": "The reacting C atom gains F, and the H atom from which it parts gains H. The proton goes by way of a second HF, which takes it and gives up one of its own.", "where_the_product's_search_began": "by a relay", "bonds_to_form": ["C85–F121", "F123–H122", "H109–H124"], "bonds_to_break": ["F121–H122", "F123–H124", "C85–H109"]}, "outcome": "No path for this step was found, so the barrier is unknown. The search ended thus: “The search hadn't ended after 540 DFT calculations.” The product is the lowest that a separate search with the potential found, relaxed by DFT.", "values": [{"quantity": "barrier", "definition": "No path was found.", "eV": null}, {"quantity": "adsorption energy", "definition": "The energy of the adsorbed complex less that of the reactants apart. It's negative where the gas binds, before it reacts. Only places near the reacting sites were searched.", "eV": {"r²SCAN+rVV10": -0.59, "HSE06-D3(BJ)": -0.52, "rev-vdW-DF2": -0.5, "RPBE": -0.11}, "agreement": "The slab's 3 methods with dispersion agree on the sign, and span 0.09 eV, or 15% of r²SCAN+rVV10's value. RPBE, without dispersion, has the same sign as r²SCAN+rVV10.", "zero_point_term_to_add_eV": {"r²SCAN+rVV10": 0.12}}, {"quantity": "reaction energy", "definition": "The energy of the products apart less that of the reactants apart. It's negative where the step releases energy.", "eV": {"r²SCAN+rVV10": 1.38, "HSE06-D3(BJ)": 1.56, "rev-vdW-DF2": 1.25, "RPBE": 1.44}, "agreement": "The slab's 3 methods with dispersion agree on the sign, and span 0.31 eV, or 22% of r²SCAN+rVV10's value. RPBE, without dispersion, has the same sign as r²SCAN+rVV10.", "zero_point_term_to_add_eV": {"r²SCAN+rVV10": -0.2}}], "states": {"about": "All of these are r²SCAN+rVV10's, unless a key names another method. An atom's number is its place in the cell, and a bonded neighbour is any atom within about 1.3 times the sum of the covalent radii, which at a saddle can be a mere contact. Energies count from the surface before the step, with any arriving gas far away. Stiff vibrations are the harmonic ones above 1300 cm⁻¹, of the atoms around the reacting bonds alone. A slab's gap and edges are those of the whole thin slab at its k-points, surface states and underside included, so they aren't the material's own. Where a molecule has no bound empty level, its LUMO is a state of its box. The dipole is the whole cell's, and is positive where its positive end is on top. Bader's charges are from VASP's smooth valence density, in basins that critic2 found, and in tests lay up to 0.23 e from those of our DFT code (about 6% of Si's, and 10% of H's). ", "in_order": [{"state": "the surface before the step", "is": "a minimum", "lengths_Å": {"C85–H109": 1.1}, "stiff_vibrations_per_cm": [2985], "bonded_neighbours_Å": {"C85": "H109 1.10, Si82 1.87, Si73 1.87, Si83 1.87", "H109": "C85 1.10"}, "bader_charges_e": {"C85": -2.11, "H109": 0.02}, "gap_eV": {"r²SCAN+rVV10": 2.93, "HSE06-D3(BJ)": 3.52}, "band_edges_from_the_vacuum_eV": {"r²SCAN+rVV10": {"highest_filled": -4.09, "lowest_empty": -1.16}, "HSE06-D3(BJ)": {"highest_filled": -4.45, "lowest_empty": -0.93}}, "dipole_e_Å": 1.14}, {"state": "the first arriving gas", "is": "a molecule of HF", "lengths_Å": {"F121–H122": 0.92}, "stiff_vibrations_per_cm": [4055], "bonded_neighbours_Å": {"F121": "H122 0.92", "H122": "F121 0.92"}, "bader_charges_e": {"F121": -0.77, "H122": 0.77}, "homo_lumo_gap_eV": {"r²SCAN+rVV10": 9.72, "HSE06-D3(BJ)": 10.73}}, {"state": "the second arriving gas", "is": "a molecule of HF", "lengths_Å": {"F123–H124": 0.92}, "stiff_vibrations_per_cm": [4055], "bonded_neighbours_Å": {"F123": "H124 0.92", "H124": "F123 0.92"}, "bader_charges_e": {"F123": -0.77, "H124": 0.77}, "homo_lumo_gap_eV": {"r²SCAN+rVV10": 9.72, "HSE06-D3(BJ)": 10.73}}, {"state": "the adsorbed complex", "is": "a minimum off the path, the lowest that was found with the gas whole, which may lie at another site", "energy_eV": -0.59, "lengths_Å": {"F123–H122": 1.7, "F121–H122": 0.94, "F123–H124": 0.94, "H124–H110": 1.74, "H124–C86": 2.34}, "stiff_vibrations_per_cm": [3001, 3676, 3769], "bonded_neighbours_Å": {"C86": "H110 1.10, Si74 1.88, Si83 1.88, Si75 1.89", "H110": "C86 1.10", "F121": "H122 0.94", "H122": "F121 0.94", "F123": "H124 0.94", "H124": "F123 0.94"}, "bader_charges_e": {"C86": -2.07, "H110": -0.02, "F121": -0.82, "H122": 0.79, "F123": -0.81, "H124": 0.79, "sum over the atoms from the gas": -0.05}, "gap_eV": {"r²SCAN+rVV10": 2.93, "HSE06-D3(BJ)": 3.52}, "dipole_e_Å": 0.75}, {"state": "the surface after the step", "is": "a minimum", "lengths_Å": {"C85–F121": 1.46}, "bonded_neighbours_Å": {"C85": "F121 1.46, Si82 1.89, Si73 1.89, Si83 1.89", "F121": "C85 1.46"}, "bader_charges_e": {"C85": -1.52, "F121": -0.64}, "gap_eV": {"r²SCAN+rVV10": 2.86, "HSE06-D3(BJ)": 3.46}, "band_edges_from_the_vacuum_eV": {"r²SCAN+rVV10": {"highest_filled": -4.5, "lowest_empty": -1.63}, "HSE06-D3(BJ)": {"highest_filled": -4.9, "lowest_empty": -1.44}}, "dipole_e_Å": 0.91}, {"state": "the first leaving gas", "is": "a molecule of HF", "lengths_Å": {"F123–H122": 0.92}, "stiff_vibrations_per_cm": [4048], "bonded_neighbours_Å": {"H122": "F123 0.92", "F123": "H122 0.92"}, "bader_charges_e": {"H122": 0.76, "F123": -0.76}, "homo_lumo_gap_eV": {"r²SCAN+rVV10": 9.72, "HSE06-D3(BJ)": 10.72}}, {"state": "the second leaving gas", "is": "a molecule of H₂", "lengths_Å": {"H109–H124": 0.74}, "stiff_vibrations_per_cm": [4385], "bonded_neighbours_Å": {"H109": "H124 0.74", "H124": "H109 0.74"}, "bader_charges_e": {"H109": 0.0, "H124": 0.0}, "homo_lumo_gap_eV": {"r²SCAN+rVV10": 10.87, "HSE06-D3(BJ)": 11.46}}]}, "structures": {"about": "Positions in Å of the reacting groups and the atoms that hold them, with the vacuum along +z. The minima and saddles are r²SCAN+rVV10's. The slab is periodic in its plane, so two bonded atoms may be printed a cell apart.", "the surface before the step": "Si73 -0.89 4.61 15.04; Si82 -3.55 3.07 15.04; Si83 -3.55 6.15 15.04; C85 -2.66 4.61 15.64; H109 -2.66 4.61 16.74", "the surface after the step": "Si73 -0.87 4.61 15.03; Si82 -3.56 3.06 15.03; Si83 -3.56 6.17 15.03; C85 -2.66 4.61 15.60; F121 -2.66 4.61 17.07"}, "notes_on_the_results": {"doubts": ["It ends on a hexagonally stacked bilayer, which is one of this polytype's two sorts of terrace."]}, "run_times": ["search for the step's paths with the learned potential PET-MAD and D3(BJ), 2 runs (124 atoms): 7,237 to 10,038 s each on 16 vCPUs (AMD EPYC).", "starts for a second search with the learned potential PET-MAD and D3(BJ), 2 runs (124 atoms): 283 to 377 s each on 8 vCPUs (AMD EPYC).", "searches for saddles and their ends with a learned potential, and not DFT, 2 runs (124 atoms): 139 to 171 s each on one shared H100.", "r²SCAN+rVV10 relaxation in VASP, with the learned potential PET-MAD choosing the steps, 10 runs (120 to 124 atoms): 182 to 532 s each on 32 vCPUs (AMD EPYC, Intel Xeon).", "r²SCAN+rVV10 single point in VASP, after a rough start in RPBE, 10 runs (120 to 124 atoms): 170 to 582 s each on 32 vCPUs (AMD EPYC, Intel Xeon).", "r²SCAN+rVV10 relaxation of a molecule in VASP, with the learned potential PET-MAD choosing the steps, 3 runs (2 atoms): 52 to 112 s each on 8 vCPUs (AMD EPYC).", "r²SCAN+rVV10 single point of a molecule in VASP, after a rough start in RPBE, 3 runs (2 atoms): 60 to 94 s each on 8 vCPUs (AMD EPYC).", "r²SCAN+rVV10 search for saddles and their ends in VASP, with the learned potential PET-MAD choosing the steps, 2 runs (124 atoms): 23,501 to 72,107 s each on 32 vCPUs (AMD EPYC).", "search for the lowest product with the learned potential PET-MAD and D3(BJ), 2 runs (122 to 124 atoms): 100 to 163 s each on 16 vCPUs (AMD EPYC).", "first guesses at the step's saddles with the learned potential PET-MAD and D3(BJ) (122 atoms): 303 s on 16 vCPUs (AMD EPYC).", "relaxations with a learned potential, and not DFT (120 atoms): 15 s on one shared H100.", "checks of the proposed structures with the learned potential PET-MAD and D3(BJ) (122 atoms): 24 s on 8 vCPUs (AMD EPYC).", "rev-vdW-DF2 single point of a molecule in VASP, after a rough start in RPBE, 3 runs (2 atoms): 34 to 37 s each on 8 vCPUs (AMD EPYC, Intel Xeon).", "RPBE single point of a molecule in VASP, after a rough start in RPBE, 3 runs (2 atoms): 19 to 20 s each on 8 vCPUs (AMD EPYC).", "HSE06-D3(BJ) single point of a molecule in VASP, after a rough start in RPBE, 3 runs (2 atoms): 23 to 30 s each on 8 vCPUs (AMD EPYC, Intel Xeon).", "rev-vdW-DF2 single point in VASP, after a rough start in RPBE, 4 runs (120 to 124 atoms): 142 to 190 s each on 16 vCPUs (AMD EPYC).", "RPBE single point in VASP, after a rough start in RPBE, 4 runs (120 to 124 atoms): 86 to 153 s each on 16 vCPUs (AMD EPYC).", "HSE06-D3(BJ) single point in VASP, after a rough start in RPBE, 4 runs (120 to 124 atoms): 198 to 359 s each on 32 vCPUs (AMD EPYC, Intel Xeon).", "r²SCAN+rVV10 force constants by finite differences in VASP, 4 runs (120 to 124 atoms): 1,300 to 2,465 s each on 32 vCPUs (AMD EPYC, Intel Xeon).", "r²SCAN+rVV10 force constants by finite differences in VASP, 3 runs (2 atoms): 261 to 328 s each on 8 vCPUs (AMD EPYC, Intel Xeon)."]}